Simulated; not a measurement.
{"material": "amorphous SiO₂/largely crystalline HfO₂ with an oxide layer of 75% Ce and 25% Sc", "family": "dipole layers between amorphous silica and largely crystalline hafnia", "design": {"dopant": "Ce", "codopant": "Sc", "share": 25}, "added_cations_1e14_per_cm2": {"Ce": 5.44, "Sc": 1.81}, "method": "Learned potentials made this structure. NEP89 quenched the two films, and PET-MAD relaxed them, and then, with every mass set to 25 u, melted the middle of the stack at 5000 K, held it at 3200 K for 4.5 ps, cooled it to 1400 K in 9 ps and then to 100 K, and relaxed it. r²SCAN at 500 eV (PAW, Γ point, dipole correction) then relaxed it for up to 12 steps, towards 0.12 eV/Å. Atoms tagged 0 stayed where the potentials put them, and those tagged 2 moved as one body. The undoped stacks' and crystalline oxides' values were calculated beforehand in the DFT code, with the same PAW files. A threshold shift is the vacuum step of a blank, which is the same stack with a layer of HfO₂, less this stack's.", "check_against_measurements": "This method missed its check: for six elements, differences between mean shifts were 0.32 V off, where 0.25 was allowed and predicting no change gives 0.44. That supports a large change's direction, and not its size. The other quantities are unchecked. No measured shift was compared for Ce. Measured with Sc alone, in other stacks: −0.05 V for a whole film of its oxide, with fixed charge taken out (Adachi et al., ECS Transactions 11(4), 157, 2007).", "limits": "There is no silicon channel, gate metal or fixed charge, and the layer was put at the interface by hand. The potentials have no explicit long-range electrostatics. PET-MAD's energies favour large dipoles more than r²SCAN's do, so it probably exaggerates differences between layers. The slab's free faces can set its gap. The melt's height is fixed by an assumed volume for each oxide, which the added thickness mostly repeats.", "note": "This is one small glass. Its step scatters from glass to glass by 0.6 to 1.2 V, depending on the layer, so only the mean of many is a prediction. A state's shares are as the DFT code divides it among the atoms, and another division would give other shares.", "zero_of_the_shifts": "The blank only adds HfO₂ to HfO₂, which should shift nothing, yet its vacuum step lies 0.26 ± 0.05 V from that of the stack with no layer, for an unknown cause. So the zero of these shifts is unsure by about that much, and those from the blank were mostly more negative than the measured ones.", "threshold_shift_of_all_cells_V": {"mean": -0.376, "standard_error": 0.057, "cells": 125, "mean_from_the_stack_with_no_layer": -0.111}, "r2SCAN": {"vacuum_step_hafnia_less_silica_eV": -0.916, "slab_gap_eV": 1.562, "highest_filled_state_shares": {"Si": 0.0, "O": 0.95, "Hf": 0.04, "Ce": 0.0, "Sc": 0.01}, "lowest_empty_state_shares": {"Si": 0.0, "O": 0.03, "Hf": 0.0, "Ce": 0.97, "Sc": 0.0}, "threshold_shift_V": -1.176, "largest_force_left_eV_per_angstrom": 0.357, "dopants": {"Ce": {"effective_coordination_number": 5.25, "oxygen_bond_angstrom": 2.224, "share_of_its_oxygens_on_Si": 0.42, "share_of_its_oxygens_on_Hf": 0.58}, "Sc": {"effective_coordination_number": 6.42, "oxygen_bond_angstrom": 2.163, "share_of_its_oxygens_on_Si": 0.0, "share_of_its_oxygens_on_Hf": 1.0}}, "Si_O_Si_bridges": 42, "oxygens_on_one_Si": 12, "O_O_bonds": 0}, "structure_from_the_learned_potentials": {"cell_angstrom": [10.5, 10.5, 29.0], "elements": "Si O Si Si Si O O O O Si O O Si O O O O O Si O O Si O O Si Si O Si O Si O O O O Si O O Si O Si O O O Si Si O Si Si Si O Si O O O Si O O O O O O O O Si O O O O O Si O O O Hf Hf Hf Hf Hf Hf O Hf O Hf O O O O O Hf Hf O O O O Hf O O O Hf O O O O O Hf O O O O Hf Hf Hf Hf O O O O O O O O Hf O Hf O O O Hf O O O O Hf O O O O Hf O Hf O O Hf O O Ce O Sc O Ce Ce O O O Ce O Ce O Sc O O O Ce O O O O", "tags": "11110110001110111110001100100110001001000111100100111100011001000011011112122121111121212221122221111212121121221211221111211221112211222222122211111111111111111111111", "positions_angstrom": [[0.283, 6.697, 10.752], [8.839, 9.956, 12.431], [9.065, 8.492, 11.856], [2.461, 7.507, 9.311], [8.864, 7.868, 6.208], [10.178, 2.749, 11.982], [1.811, 6.413, 10.34], [5.533, 2.681, 6.545], [7.373, 4.471, 5.905], [2.384, 2.802, 8.761], [5.432, 7.515, 10.789], [9.179, 4.002, 10.113], [5.56, 5.952, 11.34], [10.433, 10.126, 8.436], [4.991, 10.058, 10.304], [9.206, 1.43, 9.682], [9.906, 6.722, 9.406], [3.367, 1.741, 9.54], [8.394, 7.289, 9.218], [9.747, 3.645, 5.256], [7.304, 3.575, 8.349], [9.928, 2.061, 5.636], [1.549, 6.482, 16.718], [0.031, 5.551, 11.816], [4.35, 5.27, 8.665], [6.373, 3.944, 7.056], [2.949, 8.688, 10.269], [0.784, 9.171, 7.424], [3.167, 4.187, 8.546], [4.085, 2.742, 14.322], [4.938, 2.577, 12.945], [6.188, 0.344, 5.526], [8.029, 0.079, 7.372], [1.421, 7.861, 8.11], [10.087, 2.643, 10.392], [2.064, 2.247, 7.298], [4.922, 0.519, 7.879], [6.16, 1.964, 12.082], [10.311, 8.581, 6.287], [8.949, 4.845, 6.038], [3.718, 6.763, 8.745], [7.444, 2.908, 12.29], [0.095, 8.17, 11.417], [8.422, 4.602, 8.848], [4.785, 0.942, 9.512], [1.906, 10.106, 6.741], [2.13, 1.106, 6.164], [7.809, 10.394, 13.639], [5.07, 1.144, 6.379], [5.334, 5.141, 7.397], [8.034, 7.655, 14.538], [8.8, 7.434, 13.093], [5.797, 1.84, 10.477], [7.556, 5.914, 9.255], [7.746, 10.481, 5.766], [3.649, 1.097, 5.581], [9.071, 6.394, 5.533], [5.075, 5.002, 10.092], [3.868, 1.352, 15.109], [9.815, 1.931, 7.266], [0.899, 1.515, 5.166], [9.004, 7.719, 15.827], [9.45, 4.824, 7.595], [9.256, 0.728, 8.204], [8.181, 7.773, 7.693], [7.981, 8.925, 5.326], [2.684, 3.372, 13.762], [6.57, 0.606, 12.894], [8.751, 1.072, 5.049], [4.407, 8.76, 11.041], [8.164, 8.276, 10.483], [1.028, 2.884, 9.648], [1.548, 9.044, 20.06], [6.886, 9.175, 23.522], [4.852, 8.026, 17.874], [8.636, 6.591, 22.423], [5.134, 1.339, 22.42], [3.522, 5.055, 19.85], [5.134, 6.589, 22.424], [5.246, 6.281, 20.249], [6.906, 5.017, 19.824], [6.852, 3.482, 18.112], [8.539, 2.271, 18.706], [10.208, 6.138, 18.417], [1.633, 10.47, 23.891], [8.613, 3.822, 20.083], [10.389, 5.182, 21.944], [1.63, 6.275, 20.29], [10.386, 9.178, 23.523], [1.634, 6.589, 22.427], [10.382, 10.432, 21.939], [3.85, 3.889, 18.066], [1.786, 3.835, 19.734], [3.383, 10.427, 21.936], [10.386, 3.926, 23.525], [6.886, 2.452, 22.133], [1.633, 2.776, 23.948], [3.422, 6.486, 18.368], [8.603, 7.565, 18.585], [1.364, 0.995, 16.836], [8.48, 6.428, 20.304], [8.636, 8.027, 23.95], [4.918, 9.092, 19.705], [5.134, 10.468, 23.893], [6.74, 10.037, 19.795], [10.386, 7.708, 22.132], [1.523, 1.09, 20.078], [3.588, 1.151, 18.149], [8.633, 10.468, 23.897], [3.17, 10.273, 19.773], [8.636, 1.34, 22.422], [3.386, 9.176, 23.521], [10.338, 10.191, 19.772], [1.635, 8.029, 23.951], [5.049, 1.049, 20.33], [7.117, 9.001, 14.245], [6.887, 10.426, 21.937], [3.384, 7.702, 22.135], [6.835, 8.599, 18.186], [8.576, 9.074, 20.002], [3.053, 6.254, 14.661], [5.178, 2.345, 18.755], [10.385, 2.46, 22.13], [3.051, 10.475, 16.293], [10.221, 3.39, 18.151], [6.886, 7.702, 22.134], [8.632, 5.218, 23.894], [3.219, 5.311, 16.545], [8.702, 1.129, 20.345], [7.35, 5.984, 18.018], [5.135, 2.776, 23.947], [3.381, 5.175, 21.941], [10.488, 4.768, 19.858], [5.213, 3.748, 20.183], [6.883, 5.176, 21.939], [3.384, 2.453, 22.133], [5.133, 5.217, 23.897], [3.384, 3.924, 23.524], [8.637, 2.777, 23.95], [1.632, 1.341, 22.419], [10.334, 8.725, 18.141], [5.135, 8.027, 23.947], [6.885, 3.924, 23.522], [1.635, 5.219, 23.904], [1.77, 3.883, 16.501], [4.752, 7.608, 14.282], [4.721, 3.874, 15.36], [1.526, 7.519, 18.611], [7.018, 5.565, 11.92], [10.449, 5.12, 16.277], [6.668, 4.862, 16.165], [8.712, 0.475, 14.832], [8.451, 4.322, 15.279], [6.861, 6.537, 14.62], [10.279, 10.077, 16.168], [9.63, 0.678, 18.058], [8.768, 4.415, 12.694], [3.009, 9.088, 17.994], [1.775, 2.578, 18.078], [4.202, 8.86, 12.646], [4.618, 9.004, 16.068], [4.417, 5.909, 12.525], [2.136, 5.16, 12.983], [5.046, 6.419, 16.485], [6.79, 1.021, 18.442], [1.6, 9.459, 15.373], [0.358, 5.033, 14.221]]}, "structure_after_r2SCAN": {"cell_angstrom": [10.5, 10.5, 29.0], "elements": "Si O Si Si Si O O O O Si O O Si O O O O O Si O O Si O O Si Si O Si O Si O O O O Si O O Si O Si O O O Si Si O Si Si Si O Si O O O Si O O O O O O O O Si O O O O O Si O O O Hf Hf Hf Hf Hf Hf O Hf O Hf O O O O O Hf Hf O O O O Hf O O O Hf O O O O O Hf O O O O Hf Hf Hf Hf O O O O O O O O Hf O Hf O O O Hf O O O O Hf O O O O Hf O Hf O O Hf O O Ce O Sc O Ce Ce O O O Ce O Ce O Sc O O O Ce O O O O", "tags": "11110110001110111110001100100110001001000111100100111100011001000011011112122121111121212221122221111212121121221211221111211221112211222222122211111111111111111111111", "positions_angstrom": [[0.217, 6.794, 10.806], [8.69, 9.919, 12.558], [8.85, 8.454, 11.95], [2.439, 7.495, 9.303], [8.864, 7.868, 6.208], [10.343, 2.77, 11.923], [1.744, 6.493, 10.395], [5.533, 2.681, 6.545], [7.373, 4.471, 5.905], [2.384, 2.802, 8.761], [5.305, 7.53, 10.85], [9.15, 3.964, 10.098], [5.339, 5.963, 11.363], [10.433, 10.126, 8.436], [4.954, 10.059, 10.308], [9.216, 1.415, 9.687], [9.913, 6.886, 9.417], [3.278, 1.683, 9.538], [8.37, 7.331, 9.232], [9.747, 3.645, 5.256], [7.304, 3.575, 8.349], [9.928, 2.061, 5.636], [0.859, 6.335, 16.32], [-0.188, 5.579, 11.734], [4.35, 5.27, 8.665], [6.373, 3.944, 7.056], [2.888, 8.75, 10.174], [0.784, 9.171, 7.424], [3.167, 4.187, 8.546], [3.804, 2.409, 14.18], [4.865, 2.546, 12.945], [6.188, 0.344, 5.526], [8.029, 0.079, 7.372], [1.421, 7.861, 8.11], [10.092, 2.641, 10.352], [2.064, 2.247, 7.298], [4.922, 0.519, 7.879], [6.027, 1.915, 11.996], [10.311, 8.581, 6.287], [8.949, 4.845, 6.038], [3.718, 6.763, 8.745], [7.399, 2.722, 12.147], [-0.082, 8.164, 11.626], [8.42, 4.604, 8.842], [4.714, 0.916, 9.486], [1.906, 10.106, 6.741], [2.13, 1.106, 6.164], [7.55, 10.474, 13.611], [5.07, 1.144, 6.379], [5.334, 5.141, 7.397], [7.445, 7.609, 14.499], [8.374, 7.388, 13.129], [5.676, 1.885, 10.395], [7.594, 5.919, 9.305], [7.746, 10.481, 5.766], [3.649, 1.097, 5.581], [9.071, 6.394, 5.533], [5.052, 4.996, 10.082], [3.696, 1.005, 14.95], [9.815, 1.931, 7.266], [0.899, 1.515, 5.166], [8.287, 7.283, 15.846], [9.45, 4.824, 7.595], [9.256, 0.728, 8.204], [8.181, 7.773, 7.693], [7.981, 8.925, 5.326], [2.377, 2.731, 13.497], [6.322, 0.48, 12.706], [8.751, 1.072, 5.049], [4.288, 8.795, 11.037], [8.054, 8.293, 10.505], [1.018, 2.961, 9.61], [0.797, 8.935, 19.744], [6.107, 9.087, 23.177], [4.13, 7.73, 17.799], [7.857, 6.503, 22.078], [4.355, 1.251, 22.076], [2.691, 4.853, 19.544], [4.355, 6.501, 22.08], [4.488, 6.23, 19.769], [6.144, 4.91, 19.482], [6.09, 3.38, 17.755], [7.788, 2.166, 18.374], [9.516, 6.092, 18.09], [0.854, 10.382, 23.547], [7.818, 3.681, 19.765], [9.61, 5.094, 21.599], [0.848, 6.178, 19.971], [9.606, 9.09, 23.178], [0.855, 6.501, 22.083], [9.602, 10.344, 21.594], [2.95, 3.599, 17.83], [0.931, 3.729, 19.459], [2.604, 10.339, 21.592], [9.606, 3.838, 23.18], [6.107, 2.364, 21.788], [0.853, 2.688, 23.604], [2.594, 6.232, 18.063], [7.891, 7.482, 18.174], [0.856, 0.882, 16.45], [7.766, 6.292, 19.938], [7.857, 7.939, 23.605], [4.2, 8.978, 19.478], [4.355, 10.38, 23.549], [6.035, 9.933, 19.469], [9.607, 7.62, 21.788], [0.812, 0.994, 19.72], [2.939, 0.906, 17.84], [7.854, 10.38, 23.553], [2.449, 10.125, 19.475], [7.857, 1.252, 22.078], [2.606, 9.087, 23.176], [9.613, 10.089, 19.445], [0.856, 7.941, 23.607], [4.328, 0.962, 19.993], [6.986, 9.166, 14.43], [6.108, 10.337, 21.592], [2.605, 7.614, 21.791], [6.074, 8.443, 17.917], [7.867, 8.965, 19.621], [2.374, 5.706, 14.307], [4.444, 2.211, 18.411], [9.605, 2.372, 21.785], [2.579, 10.249, 16.047], [9.404, 3.393, 17.813], [6.107, 7.614, 21.789], [7.853, 5.13, 23.55], [2.462, 5.033, 16.263], [7.903, 0.995, 19.989], [6.622, 5.862, 17.688], [4.356, 2.688, 23.602], [2.602, 5.087, 21.596], [9.652, 4.719, 19.546], [4.457, 3.662, 19.826], [6.103, 5.088, 21.594], [2.605, 2.365, 21.789], [4.354, 5.129, 23.552], [2.604, 3.836, 23.18], [7.857, 2.688, 23.606], [0.853, 1.253, 22.074], [9.642, 8.691, 17.772], [4.356, 7.939, 23.603], [6.106, 3.836, 23.178], [0.856, 5.131, 23.559], [0.971, 3.693, 16.236], [3.904, 7.358, 14.114], [4.105, 3.606, 15.278], [0.781, 7.397, 18.278], [6.758, 5.516, 11.97], [9.711, 5.02, 16.044], [5.974, 4.809, 15.855], [8.323, 0.85, 14.712], [7.781, 4.411, 14.874], [6.094, 6.713, 14.434], [9.804, 10.09, 15.862], [9.108, 0.72, 17.764], [8.472, 4.423, 12.644], [2.333, 8.862, 17.747], [0.972, 2.412, 17.843], [3.927, 8.883, 12.602], [3.983, 8.696, 15.898], [4.125, 5.854, 12.438], [1.512, 4.41, 12.725], [4.276, 6.147, 16.256], [6.081, 0.888, 18.076], [1.107, 9.301, 15.081], [-0.234, 4.55, 13.979]]}, "run_times": ["melt and quench of 2 cells with the learned potential PET-MAD, 64 runs (167 atoms): 2,553 to 7,236 s each on 4 vCPUs (AMD EPYC, Intel Xeon).", "r²SCAN relaxation, 128 runs (167 atoms): 514 to 8,829 s each on 16 vCPUs (AMD EPYC, Intel Xeon).", "HSE06 single point, 4 runs (167 atoms): 463 to 1,348 s each on 16 vCPUs (AMD EPYC, Intel Xeon)."]}